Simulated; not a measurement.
{"formula": "Y5Ir2Au", "space_group": "I4/mcm", "property": "Mössbauer parameters", "of": {"nucleus": "197Au"}, "method": {"name": "r²SCAN", "program": "dft", "known_error": "Those of linear gold(I) were 11 to 38% too small, and those of square-planar gold(III) up to 1.9 mm/s off, most of all where the measured one is near zero."}, "notes": ["Spin–orbit coupling is left out, which can move the gradients at and beside Ir and Au. In our tests it moved some heavy elements' by next to nothing, and Bi's in Bi₂Se₃ by over half.", "The line was fitted to shifts from −1.47 to +2.45 mm/s, so one outside that range may be further off."], "structure": {"cell": {"a": 7.612, "c": 13.506}, "sites": [["Y", "4c", 0, 0, 0], ["Y", "16l", 0.1644, 0.6644, 0.1379], ["Ir", "8h", 0.3637, 0.8637, 0], ["Au", "4a", 0, 0, 0.25]], "relaxed_in": "r²SCAN", "starting_structure": "a calculated one from the Alexandria database"}, "values": {"sites": {"Au": {"isomer_shift_mm_per_s": null, "quadrupole_splitting_mm_per_s": -0.09, "Vzz_1e21_V_per_m2": -0.84, "asymmetry": 0, "Vzz_axis": "along c (towards a neighbouring Y)"}}}, "ground_state": {"method": "r²SCAN", "program": "dft", "energy_above_hull_meV_per_atom": 2, "magnetic_order": "none"}, "notes_on_the_results": {"notes": ["The parameters are for atoms at rest. Velocities are for the γ ray of 77.3 keV. The splitting has the sign of eQVzz, for the ground level's tabulated quadrupole moment Q of +547 mb (Stone, IAEA, INDC(NDS)-0833, 2021).", "At Au the isomer shift comes out as +5.66 mm/s.", "At Au, a coarser mesh of k-points changes the quadrupole splitting by 0.02 mm/s.", "By Löwdin's projections in the DFT code, Au's d orbitals hold 9.60 electrons, and dxy + dx²−y² − (dxz + dyz)/2 − dz² is 0.00, with z along the axis of Vzz. These counts move charge from anions to cations, so they compare only between sites with like neighbours, and to about 0.03 electron. A positive imbalance makes Vzz more positive, but uneven p orbitals, which aren't counted, often outweigh it.", "The isomer shift is against a source in Pt, from the density at the nucleus by a straight line that is fitted to the measured shifts of 12 sites. It misses those by nearly a fifth of their range, so the shift isn't given as a value."]}, "run_times": {"this_property": ["r²SCAN single point with electric field gradients (16 atoms, 600 k-points): 2.6 min on 4 vCPUs (Intel Xeon).", "r²SCAN single point with electric field gradients on a coarser k-mesh as a check (16 atoms, 245 k-points): 83 s on 4 vCPUs (Intel Xeon).", "r²SCAN single point (16 atoms, 245 k-points): 38 s on 4 vCPUs (AMD EPYC).", "Together these used 18 vCPU-minutes."]}}